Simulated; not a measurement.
{"formula": "Ba8CuAu3", "space_group": "R-3m", "property": "electric field gradients and quadrupole couplings", "method": {"name": "r²SCAN+rVV10", "program": "dft", "known_error": "These runs use the DFT code's usual PAW data, as the ground state did."}, "notes": ["The gradients are for atoms at rest. Vzz is the tensor's principal value of largest size. A coupling is the size of eQVzz/h, for the isotope's tabulated quadrupole moment Q (Stone, IAEA, INDC(NDS)-0833, 2021). A site's number counts its element's sites in the structure's order.", "Spin–orbit coupling is left out, which can move the gradients at and beside Au. In our tests it moved some heavy elements' by next to nothing, and Bi's in Bi₂Se₃ by over half.", "The gradients are those of the magnetic state, whose order, uneven filling of the orbitals or slight distortion can give a site a gradient or an asymmetry that the structure's symmetry forbids. Where it makes a site's atoms differ, the largest is given. An NQR line leaves out the hyperfine field of that order, which would split it.", "The remaining notes are on the crystal's structure and ground state.", "r²SCAN+rVV10 can give a metal moments that are too large, or that the real one lacks, and can choose the wrong order."], "caution": "Some of these results are doubtful; see the notes after them.", "structure": {"cell": {"a": 9.404, "c": 22.374}, "sites": [["Ba", "6c", 0, 0, 0.2528], ["Ba", "18h", 0.1656, 0.8344, 0.0788], ["Cu", "3a", 0, 0, 0], ["Au", "9e", 0.5, 0, 0]], "relaxed_in": "r²SCAN+rVV10", "starting_structure": "a calculated one from the Alexandria database"}, "values": {"sites": {"Ba1": {"Vzz_1e21_V_per_m2": 1.67, "asymmetry": 0.0, "isotope": "137Ba", "quadrupole_coupling_size_MHz": 9.55, "highest_NQR_line_MHz": 4.77}, "Ba2": {"Vzz_1e21_V_per_m2": 1.18, "asymmetry": 0.26, "isotope": "137Ba", "quadrupole_coupling_size_MHz": 6.73, "highest_NQR_line_MHz": 3.4}, "Cu": {"Vzz_1e21_V_per_m2": null}, "Au": {"Vzz_1e21_V_per_m2": 2.68, "asymmetry": 0.05, "Vzz_axis": "at 48° to its shortest bond (to Ba)", "isotope": "197Au", "quadrupole_coupling_size_MHz": 35.5, "highest_NQR_line_MHz": 17.7}}}, "ground_state": {"method": "r²SCAN+rVV10", "program": "dft", "energy_above_hull_meV_per_atom": 38, "magnetic_order": "ferromagnetic", "kind_of_order_is_decided_in_this_method": false}, "notes_on_the_results": {"notes": ["In 10²¹ V/m², Vzz comes out as −0.17 (asymmetry 0.00) at Cu. That isn't given as a value, since it changes much with the k-points.", "At Au, a coarser mesh of k-points changes the gradient by 7%.", "Among the atoms of Au, Vzz lies along 3 different directions.", "The gradient at Au is less sure than the known error says. Those of linear gold(I) were 11 to 38% too small, and those of square-planar gold(III) up to 1.9 mm/s off, most of all where the measured one is near zero.", "At Ba1 and Ba2, a coarser mesh of k-points may change the gradient by up to a quarter, or by 0.04 × 10²¹ V/m² where it is small.", "The remaining notes are on the crystal's structure and ground state.", "The magnetic order is undecided, since no order with opposed spins was tried."]}, "run_times": {"this_property": ["r²SCAN+rVV10 single point with electric field gradients (12 atoms, 7×7×7 k-mesh, spin-polarised): 6.1 min on 16 vCPUs (Intel Xeon).", "r²SCAN+rVV10 single point with electric field gradients on a coarser k-mesh as a check (12 atoms, 196 k-points, spin-polarised): 4.0 min on 4 vCPUs (Intel Xeon).", "Together these used 1.9 vCPU-hours."]}}